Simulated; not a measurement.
{"formula": "K3TlCe3S8", "space_group": "R-3m", "property": "magnetic ground state among collinear orders", "method": {"name": "r²SCAN+rVV10", "program": "dft", "known_error": "On compounds of Ce, Yb and the actinides in our tests, it told rightly whether a magnet has a net moment or is an antiferromagnet in 29 of 41, and gave moments to 30 of 43 that have no magnetic order. Its competing phases and elements may have used any of our builds. Put on one zero, their energies agreed within 0.13 meV per atom in nine of ten, but about one magnetic run in fifty ended in another state."}, "notes": ["The moments are spins alone, and a site's is that within a sphere whose radius is about 0.4 of its atom's shortest bond.", "The values with spin–orbit coupling rest on a further run, with no atom moved and the spins started along c. All the others leave it out. A small change in Ce's spin doesn't show that the coupling matters little.", "r²SCAN leaves the 4f electron of trivalent Ce at the Fermi level, which can make an insulator a metal. A partly filled 4f shell has several states in r²SCAN, and a calculation can end in one that is up to 0.1 eV per atom above the lowest.", "r²SCAN+rVV10 can give a metal moments that are too large, or that the real one lacks, and can choose the wrong order.", "The moment on Ce is the spin alone, without the orbital moment, which opposes the spin and is usually larger."], "caution": "Some of these results are doubtful; see the notes after them.", "values": {"magnetic_order": "antiferromagnetic", "kind_of_order_is_decided_in_this_method": false, "net_moment_μB_per_formula_unit": 0.0, "site_moments_μB": {"Ce": [0.66, -0.66]}, "with_spin_orbit": {"sizes_of_spin_moments_μB": {"Ce": 0.66}}, "without_it_on_the_same_k_points": {"sizes_of_spin_moments_μB": {"Ce": 0.67}}, "list_of_orders": [{"order": "the ground state's order (spins opposed in 2/3 of the Ce–Ce pairs at 4.10 Å, 1/3 at 7.09 Å and 1/3 at 7.71 Å)", "energy_meV_per_magnetic_atom": -56}, {"order": "spins opposed in 2/3 of the Ce–Ce pairs at 4.10 Å, 2/3 at 7.09 Å and 1/3 at 7.71 Å", "energy_meV_per_magnetic_atom": -55}, {"order": "spins opposed in none of the Ce–Ce pairs at 4.10 Å, none at 7.09 Å and all at 7.71 Å", "energy_meV_per_magnetic_atom": 0.0}, {"order": "parallel spins", "energy_meV_per_magnetic_atom": 0}]}, "structure": {"cell": {"a": 8.192, "c": 22.003}, "sites": [["K", "9d", 0.5, 0, 0.5], ["Tl", "3a", 0, 0, 0], ["Ce", "9e", 0.5, 0, 0], ["S", "6c", 0, 0, 0.264], ["S", "18h", 0.167, 0.833, 0.5986]], "relaxed_in": "r²SCAN+rVV10", "starting_structure": "a calculated one from the Alexandria database"}, "ground_state": {"method": "r²SCAN+rVV10", "program": "dft", "energy_above_hull_meV_per_atom": 71}, "notes_on_the_results": {"notes": ["By their coarse meshes of k-points, the list's energies can be several meV off.", "The magnetic order is undecided, since the states that were compared may fill their orbitals differently. The values are for the one that ends lowest. Spins are opposed in 2/3 of the Ce–Ce pairs at 4.10 Å. The spins form (110) layers 2.0 Å apart, two up and two down.", "This is the lowest state found from six collinear starts. The list's distances and energies, per Ce, are from rougher runs with fewer k-points, on the structure relaxed from parallel spins. With the full k-points, and relaxed only where that promised a gain, this state lies 57 meV per Ce below parallel spins. Relaxing this order promised next to no gain, so its structure is the one to which the parallel start relaxed. The list leaves out further states, from +3.9 up.", "In our runs on such 4f spins, the parallel order and the best opposed one mostly lie within a few meV, so a difference this large probably comes from another filling of the 4f orbitals. So the order is in doubt.", "The ground state's Fermi level lies about 0.3 eV above a gap of about 0.7 eV, with 4 electrons between them for every 30 atoms."]}}